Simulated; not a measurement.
{"series": "The residual resistivity of Ni5Al3 (space group Cmmm) as it loses its order", "what_changes": "the long-range chemical order, and lastly the lattice", "about": "These values are gathered from the members' own records, and the series may have further members that aren't given here. A pair of members is compared in the methods that have both. The methods disagree on it if two put it in opposite orders, each by more than any stated margin, and it's otherwise too close to tell if one is within that margin. Signs are counted likewise. A percentage is null where the mean size is within the margin. Agreement between methods doesn't show that they're right.", "quantities": [{"quantity": "the residual resistivity, in µΩ·cm", "methods_and_checks": [{"for": ["an order of 0.76", "an order of 0.00"], "about": "The Kubo–Greenwood formula on plane-wave DFT in VASP, with our own extrapolation from an added scattering rate η to none, in three random supercells of about 200 sites, with their atoms at rest after relaxations by a learned potential and then PBEsol. The cells' scatter leaves a value unsure by several per cent or more, in all the methods alike, so close members' order is unsure. We didn't calculate whether a crystal would hold so much disorder. We compared about 680 of our results with about 3 defects for each 100 sites, in PBEsol, with the dilute limit by another method and program, which they needn't match exactly. In hosts with ample carriers, about 530 defects with no spin gave a median of 0.99 times that limit, with four fifths between 0.78 and 1.22 times, and all between 0.3 and 2.5. Another 70 weak scatterers, whose limit is under 5 µΩ·cm, gave 0.8 to 2.3 times, and 34 that were run with spin 0.2 to 1.9. In semimetals and other hosts with few carriers, 46 gave 0.1 to 3.3 times. That leaves out the cases that we call unresolved and ten whose guests lay in another place, and no larger amount was compared. The functionals share these errors, so their spread is no bound on them. This method narrowly passed its lab check on crystals. r²SCAN (or PBEsol, for three with moments) was off by a factor of 1.32 on average, where our limit for passing is 1.35, against the measured residual resistivities of 21 crystals with 2 to 26% of vacancies or solutes. It gave 0.6 to 1.3 times the measured value, but 3.5 times for one nitride whose perfect crystal is unstable. It put in the right order all ten pairs that differ only in amount, and whose measured values differ by over 20%. None had interstitials or exchanged atoms, and none was of NiAl, TiN, Ru, Mo, Rh or Ir."}, {"for": ["amorphous"], "about": "The Kubo–Greenwood formula on plane-wave DFT in VASP, with our own extrapolation from an added scattering rate η to none, in three glasses of about 140 atoms that a learned potential quenched, with their atoms at rest after relaxations by a learned potential and then PBEsol. The cells' scatter leaves a value unsure by several per cent or more, in all the methods alike, so close members' order is unsure. We haven't tested the size of the glass's cell, or the speed of its quench. This method missed its lab check on glasses. r²SCAN (or PBEsol, for one with moments) was off by a factor of 1.5 on average, where our limit for passing is 1.35, against the measured resistivities of 14 amorphous alloys of transition metals with Si, Al or N. It was too low for 12 of them, and sevenfold too low for the richest in Si. It also put two of Ti with Si in the wrong order, among three pairs that differ only in composition. All were of two elements, only one had N, and none had Cu, Ru, Rh, Ir, B, C, O or two transition metals."}], "members": [{"member": "an order of 0.76", "note": "The perfect crystal should give zero, but gives 8.8 µΩ·cm in r²SCAN, 9.5 µΩ·cm in PBEsol and 9.3 µΩ·cm in LDA, as the fit can take low transitions between a crystal's own bands for scattering. This value may be too high by about as much. A cell changed its shape by 4%, which a film's surroundings might not allow.", "r²SCAN": 82.7, "PBEsol": 79.3, "LDA": 77.3}, {"member": "an order of 0.00", "note": "A cell changed its shape by 10%, which a film's surroundings might not allow. So it may no longer have the named structure.", "r²SCAN": 64.3, "PBEsol": 62.0, "LDA": 60.8}, {"member": "amorphous", "note": "Its moments began parallel, and its electrons' spins never flip. Unaligned moments or spin–orbit coupling could raise the value. r²SCAN tends to overestimate metals' moments.", "PBEsol": 86.9, "r²SCAN": 90.9, "LDA": 84.5}], "agreement": {"margin": 2.0, "all methods": {"on_each_member's_sign": {"agree": 3, "disagree": 0}, "on_each_pair's_order": {"agree": 3, "disagree": 0}}, "PBEsol against r²SCAN": {"on_each_member's_sign": {"agree": 3, "disagree": 0}, "on_each_pair's_order": {"agree": 3, "disagree": 0}, "mean_difference": -3.23, "mean_absolute_difference_as_percent_of_the_mean_size": 4.1, "mean_absolute_difference_in_changes_between_members_as_percent_of_their_mean_size": 6.4}, "LDA against r²SCAN": {"on_each_member's_sign": {"agree": 3, "disagree": 0}, "on_each_pair's_order": {"agree": 3, "disagree": 0}, "mean_difference": -5.1, "mean_absolute_difference_as_percent_of_the_mean_size": 6.4, "mean_absolute_difference_in_changes_between_members_as_percent_of_their_mean_size": 10.9}}}]}